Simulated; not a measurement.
{"formula": "CoRu3", "space_group": "P-6m2", "property": "plasma frequency and Fermi velocity", "method": {"name": "r²SCAN", "program": "The DFT code and BoltzTraP2 26.3.1", "known_error": "In our tests on 28 metals, its plasma frequencies missed the measured ones by 13% in the median and were mostly too high, most of all in the magnets Fe and FeSn, at 1.7 and 2.6 times the measured."}, "notes": ["BoltzTraP2 interpolated the bands from 305 irreducible k-points. The sums over the Fermi surface are at 300 K, without spin–orbit coupling. The plasma frequency is Drude's, unscreened. All electrons are taken to have one mean free path λ, which isn't calculated. Correlations that make electrons heavier are left out.", "These are the figures of the magnetic order that is given, and can change much with that order.", "The remaining notes are on the crystal's structure and ground state.", "r²SCAN puts the magnetic metals Cr, Fe and Co too low in energy beside many of their compounds, so one that has been made can seem unstable, most of all where that element is among its competing phases.", "r²SCAN can give a metal moments that are too large, or that the real one lacks, and can choose the wrong order."], "values": {"plasma_frequency_eV": 7.21, "rms_fermi_velocity_1e5_m_per_s": 5.67, "resistivity_times_mean_free_path_1e-16_ohm_m2": 5.62, "lowest_plasma_frequency_eV": 6.93, "highest_plasma_frequency_eV": 7.34, "resistivity_times_mean_free_path_along_best_axis_1e-16_ohm_m2": 5.51, "resistivity_times_mean_free_path_along_worst_axis_1e-16_ohm_m2": 5.87, "spin_polarisation_of_current_percent": -2}, "structure": {"cell": {"a": 2.677, "c": 8.337}, "sites": [["Co", "1a", 0, 0, 0], ["Ru", "1b", 0, 0, 0.5], ["Ru", "2h", "1/3", "2/3", 0.2462]], "relaxed_in": "r²SCAN", "starting_structure": "an ordered model of a disordered alloy, made by putting other elements into a structure from the Materials Project or the Crystallography Open Database and relaxing it with the learned potential PET-OMat"}, "ground_state": {"method": "r²SCAN", "program": "dft", "energy_above_hull_meV_per_atom": 108, "magnetic_order": "ferromagnetic"}, "notes_on_the_results": {"notes": ["The plasma frequency is 7.34 eV in the ab plane and 6.93 along c, with a root mean square of 7.21.", "The resistivity times λ is 5.51 × 10⁻¹⁶ Ω m² in the ab plane and 5.87 along c, with a harmonic mean of 5.62.", "The mean plasma frequency is 5.04 eV for the majority spin and 5.15 eV for the minority spin, which add in squares. In these sums the two spins have 0.34 and 0.46 states per eV and atom, with root-mean-square velocities of 6.08 and 5.35 × 10⁵ m/s. With one relaxation time, the current's spin polarisation is 2%, in favour of the minority spin."]}, "run_times": {"this_property": ["r²SCAN single point with band energies (4 atoms, 5,000 k-points, bands at 132 k-points, spin-polarised): 35 s on 4 vCPUs (AMD EPYC).", "r²SCAN single point with band energies, 2 runs (4 atoms, 5,000 k-points, spin-polarised): 16 s (bands at 320 k-points) and 17 s (bands at 305 k-points) on 16 vCPUs (AMD EPYC).", "BoltzTraP2, band interpolation and Boltzmann transport, 2 runs (4 atoms, 16 bands): 19 s (305 irreducible k-points) and 25 s (132 irreducible k-points) on 4 vCPUs (AMD EPYC).", "Together these used 14 vCPU-minutes."]}}